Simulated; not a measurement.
{"formula": "HgZrI2", "space_group": "R3m", "property": "relaxed structure and formation energy", "method": {"name": "r²SCAN+rVV10", "program": "our DFT code"}, "notes": ["A learned potential took the relaxation's first steps, and DFT finished it. No distortion of lower symmetry was looked for, except any that an order of spins or orbitals brings, so the crystal may be unstable against one.", "The values with spin–orbit coupling rest on a further run, with no atom moved. All the others leave it out. In our tests on six compounds, our DFT code and VASP differed by 0.01 eV per atom on average in the coupling's effect on the formation energy.", "The hull is built from a list of measured and predicted phases of these elements, in the same method. Most of those were relaxed by a learned potential and then loosely by DFT, which in a few left the potential's cell as it was.", "In our tests the cohesive energies of 22 transition metals missed by 0.4 eV per atom on average, and a compound carries its elements' errors in proportion.", "A label such as I1 counts that element's sites, in the structure's order.", "Our list of phases has no other structure of this formula, so none was compared.", "With spin–orbit coupling a gap in r²SCAN+rVV10 is usually too narrow, so it needn't be nearer the real one than the gap without."], "caution": "Some of these results are doubtful; see the notes after them.", "values": {"formation_energy_eV_per_atom": -0.693, "energy_above_hull_meV_per_atom": 104, "cohesive_energy_eV_per_atom": 3.1, "band_gap_eV": 0.64, "gap_is_direct": false, "least_direct_gap_eV": 1.31, "density_g_per_cm3": 6.86, "volume_Å3_per_atom": 33.01, "magnetic_order": "none", "formation_energy_with_spin_orbit_eV_per_atom": -0.66, "band_gap_with_spin_orbit_eV": 0.5, "least_direct_gap_with_spin_orbit_eV": 1.27, "dimensions_of_bonding": 3, "is_polar": true, "nearest_neighbours_Å": {"Zr–I": 2.92, "Hg–I": 3.71}, "neighbours": {"Hg": "4 I (1 at 3.71 and 3 at 3.84 Å) and 6 Hg at 3.76 Å", "Zr": "6 I at 2.92 Å and 6 Zr at 3.76 Å [ZrI₆ trigonal prism]", "I1": "3 Zr at 2.92 Å and 3 Hg at 3.84 Å", "I2": "3 Zr at 2.92 Å and 1 Hg at 3.71 Å"}, "lowest_mixture_of_other_formulas": [{"formula": "ZrI3", "space_group": "Pmmn", "share_of_atoms": 0.667, "formation_energy_eV_per_atom": -1.113, "structure_is_from": "the Materials Project"}, {"formula": "ZrHg3", "space_group": "Pm-3m", "share_of_atoms": 0.333, "formation_energy_eV_per_atom": -0.165, "structure_is_from": "the Materials Project"}], "energy_above_that_mixture_meV_per_atom": 104}, "structure": {"cell": {"a": 3.759, "c": 32.376}, "sites": [["Hg", "3a", 0, 0, 0], ["Zr", "3a", 0, 0, 0.1583], ["I", "3a", 0, 0, 0.7644], ["I", "3a", 0, 0, 0.8855]], "relaxed_in": "r²SCAN+rVV10", "before_relaxation": {"source": "a calculated one from the Alexandria database", "space_group": "R3m", "cell": {"a": 3.809, "c": 34.835}, "sites": [["Hg", "3a", 0, 0, 0], ["Zr", "3a", 0, 0, 0.1591], ["I", "3a", 0, 0, 0.7697], ["I", "3a", 0, 0, 0.8818]]}}, "notes_on_the_results": {"notes": ["With a gap as narrow as this crystal's, r²SCAN+rVV10 can put the wrong valley lowest, as it does in Ge.", "Through its 4 I, Hg shares a face with 1 Zr, and corners with 6 Hg (Hg–I–Hg 59°) and 9 Zr. Through its 6 I, Zr shares a face with 1 Hg, edges with 6 Zr, and corners with 9 Hg.", "The crystal's strongest bonds, judged by their lengths, formed layers before its relaxation, and now form a three-dimensional network. A bond that joins them, Hg–I, has shortened from 4.12 to 3.71 Å.", "The formation energy is relative to solid Hg, ω-Zr (lower in r²SCAN+rVV10 than its usual form) and solid I₂.", "No moments survive from a start with parallel spins.", "The band gap is indirect, from a point near k = (0.34, 0.34, 0) to a point near k = (0.13, 0.13, 1.5). The least direct gap lies at a point near k = (0.13, 0.13, 1.5). Here k is in the reciprocal axes of the conventional cell.", "At its size, the gap in r²SCAN+rVV10 is typically 20 to 40% too narrow, by our tests, and can be under half the real one."], "on_the_method": {"known_error": "On compounds with a large volume per atom in our tests, it missed measured formation enthalpies by 0.06 eV per atom and volumes by 1.7% on average. Its competing phases and elements may have used any of our builds. Put on one zero, their energies agreed within 0.13 meV per atom in nine of ten, but about one magnetic run in fifty ended in another state."}}, "run_times": {"relaxation_and_ground_state": ["The learned potential PET-MAD, first guess at the structure, which DFT may not use (4 atoms): 8 s on 4 vCPUs (AMD EPYC).", "Our DFT code, r²SCAN+rVV10 single point, 3 runs (4 atoms): from 9 s (100 k-points) to 19 s (392 k-points) on 4 vCPUs (Intel Xeon), summing to 39 s.", "Our DFT code, r²SCAN+rVV10 relaxation, 2 runs (4 atoms): 11 s (432 k-points, 2 steps) and 14 s (128 k-points, 6 steps) on 4 vCPUs (Intel Xeon).", "Our DFT code, r²SCAN+rVV10 single point with band energies, 3 runs (4 atoms, 169 k-points): from 7 s (bands at 31 k-points) to 23 s (bands at 90 k-points) on 4 vCPUs (Intel Xeon), summing to 42 s.", "Our DFT code, r²SCAN+rVV10+SOC single point with band energies (4 atoms, 100 k-points, bands at 9 k-points): 20 s on 4 vCPUs (Intel Xeon).", "Our DFT code, r²SCAN+rVV10+SOC single point with band energies (4 atoms, 100 k-points, with a search for the band edges over many further k-points): 8 s on 16 vCPUs (Intel Xeon).", "Together these used 11 vCPU-minutes."]}}